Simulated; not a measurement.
{"formula": "Y2Pd2In", "space_group": "P4/mbm", "property": "pair of antisites", "of": {"defect": "In and Pd on each other's sites", "charge": 0}, "method": {"name": "r²SCAN supercell, relaxed in a fixed cell", "program": "dft", "known_error": "It wasn't checked against measurement; in our tests larger cells changed it by up to 0.52 eV, and may change it by more where the two atoms aren't neighbours or leave their sites."}, "notes": ["Two nearby atoms of unlike elements, from among In, Pd and Y, were exchanged in a supercell of 60 atoms that repeats every 10.9 Å, and all atoms were relaxed in the fixed cell."], "caution": "The crystal's structure or ground state is in some doubt; see the notes after the results.", "structure": {"cell": {"a": 7.709, "c": 3.701}, "sites": [["Y", "4g", 0.1746, 0.6746, 0], ["Pd", "4h", 0.3726, 0.8726, 0.5], ["In", "2b", 0, 0, 0.5]], "relaxed_in": "r²SCAN", "starting_structure": "a calculated one from the Materials Project"}, "values": {"energy_to_exchange_two_nearby_atoms_eV": 1.46}, "ground_state": {"method": "r²SCAN", "program": "dft", "energy_above_hull_meV_per_atom": 0, "magnetic_order": "none"}, "notes_on_the_results": {"notes": ["The cheapest pair that stays exchanged is In–Pd (3.04 Å), whose exchange takes 1.46 eV.", "The mean distance to the atoms that were nearest to each site goes from 3.28 to 3.26 Å with Pd on In's site (8 Y, 1 In and 3 Pd, which end at 2.92 to 3.45 Å) and from 2.95 to 3.02 Å with In on Pd's site (6 Y, 2 Pd and 1 In, which end at 2.73 to 3.16 Å). Those atoms are each site's nearest before the swap, and needn't be so afterwards.", "A learned potential (PET-OMat) gave DFT its first guesses, and found no other low minimum by pushing the atoms around this pair, leaving aside any in which it goes back. Also relaxed: In–Y (3.40 Å), 0.20 eV higher. That comparison is only on the relaxation's coarser k-points. Pd–Y (3.00 Å) doesn't count, since on relaxing one of the two atoms goes back to its own site. A further pair was relaxed only with that potential, which puts Pd–Y (2.84 Å) higher, though it can misrank them.", "The remaining notes are on the crystal's structure and ground state.", "Learned potentials relaxed some other structures of this formula and put them higher, and DFT didn't calculate them, so one may still be lower."]}, "run_times": {"this_property": ["The learned potential PET-OMat, relaxations of a supercell with an antisite pair (60 atoms, 4 defect positions): 51 s on 16 vCPUs (AMD EPYC).", "r²SCAN relaxation in a fixed cell, 4 runs (60 atoms, 3×3×3 k-mesh): from 89 s (4 steps) to 4.2 min (17 steps) on 16 vCPUs (AMD EPYC), summing to 9.2 min.", "r²SCAN single point, 7 runs (60 atoms): from 2.0 min to 4.6 min (both of those: 3×3×3 k-mesh, spin-polarised) on 16 vCPUs (AMD EPYC), summing to 23 min.", "r²SCAN single point, 2 runs (10 atoms): 10 s (162 k-points) and 21 s (648 k-points) on 4 vCPUs (AMD EPYC).", "Together these used 8.7 vCPU-hours.", "Its runs, timed or not, include those on the perfect crystal."]}}